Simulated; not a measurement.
{"material": "amorphous Ti₆₆Hf₁₉Y₁₅ oxide", "family": "amorphous high-κ oxides", "design": {"base": "Ti", "second": "Hf", "second_percent": 19, "third": "Y", "third_percent": 15, "fourth": null, "fourth_percent": 0, "nitrogen": 0}, "nominal_atomic_percent": {"Hf": 6.5, "O": 65.81, "Ti": 22.56, "Y": 5.13}, "method": "The learned potential PET-MAD-S 1.6 cooled 6 melts of about 100 atoms (starting temperature 3000 to 3400 K) at 67 to 75 K/ps, with its pressure corrected to DFT's, to 45% of their starting temperature, and then to 300 K in a few ps. r²SCAN+rVV10 then relaxed each glass's atoms and volume at 0 K. Springs kept the hot anions from pairing. So fast a quench leaves more disorder than a real glass has, and the composition may really crystallise or unmix. VASP then calculated the cells in r²SCAN+rVV10 at one k-point, without spin. A cell counts as relaxed if no force is over 0.15 eV/Å. A learned potential proposes how the ions follow a strain or a field, and directions in which it slides are pinned. That can leave one cell's modulus a fifth too high. The moduli are Voigt's averages, an upper bound. Neighbours are counted within 1.32 times the cation's usual distance to its three nearest anions, and their means are over the cations. The mean bond length averages each kind of bond's median. The formation energy is from the elements' crystals and molecules, whose runs had their own cutoff and k-meshes, with no correction. The electrons' responses are plain r²SCAN's. The spectrum is of independent electrons on a finer mesh, with the empty bands raised by HSE06's shift. Tauc's line is fitted where α is 30,000 to 200,000 per cm, and no gap is given where it ends well below the cells' lowest transitions. The index is at 633 nm, from ε∞ in a finite field, with that spectrum's dispersion.", "check_against_measurements": {"summary": "Against measurements on dense films and bulk glasses of oxides and oxynitrides, this method's mean error, and its root-mean-square error in a change, were: density 1% low and 5% (45 cases); Young's modulus 18% low and 21% (29 cases); index 1% high and 3% (34 cases); dielectric constant κ 3% low and 37% (76 cases); Tauc gap 13% low and 23% (31 cases, and 1 with no value). Over amorphous materials of all sorts, they were 1% high and 2% for 50 bond lengths, and 1% high and 13% for 53 coordination numbers. No formation energy or thermal conductivity was compared.", "properties": {"density": {"bar": "met", "least_change_taken_as_resolved": "12%"}, "Young's modulus": {"bar": "missed, with an error in a change of 21% (23% among films), against a bar of 11% and 64% for predicting no change", "least_change_taken_as_resolved": "26%"}, "refractive index": {"bar": "missed, with an error in a change of 4.1% among films, against a bar of 3.5% and 19% for predicting no change", "least_change_taken_as_resolved": "7%"}, "dielectric constant κ": {"bar": "missed, with an error in a change of 37% (45% among films), against a bar of 15% and 90% for predicting no change", "least_change_taken_as_resolved": "57%"}, "Tauc gap": {"bar": "missed, with an error in a change of 23%, against a bar of 9% and 39% for predicting no change", "least_change_taken_as_resolved": "26%"}, "mean bond length": {"bar": "missed, with an error in a change of 2.7% among films, against a bar of 2% and 22% for predicting no change", "least_change_taken_as_resolved": "4%"}, "mean coordination number": {"bar": "missed, with an error in a change of 13% (15% among films), against a bar of 10% and 69% for predicting no change", "least_change_taken_as_resolved": "17%"}}}, "density_g_per_cm3": {"mean": 5.338, "standard_error": 0.067, "cells": 6}, "youngs_modulus_gpa": {"mean": 132.954, "standard_error": 4.363, "cells": 6}, "refractive_index": {"mean": 2.3, "standard_error": 0.018, "cells": 4}, "static_dielectric_constant": {"mean": 28.671, "standard_error": 0.894, "cells": 4}, "tauc_gap_ev": {"mean": 4.214, "standard_error": 0.052, "cells": 4}, "mean_coordination": {"mean": 6.103, "standard_error": 0.07, "cells": 6}, "mean_bond_length_angstrom": {"mean": 2.053, "standard_error": 0.007, "cells": 6}, "formation_energy_ev_per_atom": {"mean": -3.485, "standard_error": 0.005, "cells": 6}, "reuss_lower_bound_on_youngs_modulus_gpa": 125.115, "neighbours": {"Hf": {"O": {"number": 6.615, "median_distance_angstrom": 2.107}}, "O": {"Hf": {"number": 0.656, "median_distance_angstrom": 2.107}, "Ti": {"number": 1.916, "median_distance_angstrom": 1.94}, "Y": {"number": 0.595, "median_distance_angstrom": 2.356}}, "Ti": {"O": {"number": 5.578, "median_distance_angstrom": 1.94}}, "Y": {"O": {"number": 7.8, "median_distance_angstrom": 2.356}}}, "spectrum": {"note": "Near and below the gap it includes the defect states that so fast a quench leaves.", "photon_energy_ev": [3.2, 3.7, 4.2, 4.7, 5.2, 5.7, 6.2, 6.7, 7.2], "epsilon_2": [0.0, 0.0, 0.025, 1.011, 3.488, 5.477, 5.957, 5.401, 5.222]}, "notes_on_the_results": {"remarks": ["HSE06's highest filled and lowest empty levels at Γ, which may be a defect's, lie 4.31, 3.91, 4.42, 4.31 eV apart in the cells. It puts the six levels on each side of the gap 1.20 eV further apart, on average, than r²SCAN does.", "Tauc's line is fitted to the cells' mean r²SCAN spectrum of independent electrons, raised by that much, where α is 30,000 to 200,000 cm⁻¹. α first reaches 10,000 cm⁻¹ at 4.40 eV and 100,000 cm⁻¹ at 4.75 eV.", "The cells' own indices are 2.317, 2.320, 2.245, 2.317, and those cells' mean density is 5.380 g/cm³."]}, "run_times": ["melt and quench on the learned potential PET-MAD-S 1.6 (with VASP's single points, to correct its pressure), 6 runs (97 to 102 atoms): 5,842 to 8,976 s each on 4 vCPUs (AMD EPYC).", "r²SCAN+rVV10 relaxation in VASP, 6 runs (97 to 102 atoms): 380 to 4,246 s each on 16 vCPUs (AMD EPYC).", "r²SCAN response to a field in VASP, 4 runs (97 to 102 atoms): 940 to 2,120 s each on 16 vCPUs (AMD EPYC, Intel Xeon).", "r²SCAN+rVV10 force constants in VASP, 4 runs (97 to 102 atoms): 655 to 910 s each on 16 vCPUs (AMD EPYC, Intel Xeon).", "r²SCAN+rVV10 elastic constants in VASP, 6 runs (97 to 102 atoms): 906 to 2,008 s each on 16 vCPUs (AMD EPYC, Intel Xeon).", "HSE06 levels in VASP, 4 runs (97 to 102 atoms): 213 to 543 s each on 16 vCPUs (AMD EPYC, Intel Xeon).", "r²SCAN optical spectrum in VASP, 4 runs (97 to 102 atoms): 655 to 1,086 s each on 16 vCPUs (AMD EPYC)."]}